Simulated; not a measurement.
{"material": "TiN(001) on RhSi(110) (FeSi structure)", "family": "metal films on silicides and a germanide", "design": {"metal": "TiN(001)", "substrate": "RhSi(110)"}, "interface": "TiN(001) on RhSi(110) (FeSi structure)", "metal_structure": "rock salt", "model": "A clean film on a clean face, at 0 K. It is strained to a common cell with at least six of its atoms to a layer, and never to a smaller one or a multiple of that, even where the two lattices match, so it usually meets the face at many different sites. The work of adhesion is the work to part them, or twice the metal's surface energy if that is less. The contact angle follows from it by the Young–Dupré equation.", "method": "r²SCAN+rVV10 with PAW at 450 eV, in the DFT code. The learned potential PET-MAD searched for the face's reconstruction and the film's placing, and DFT relaxed the lowest that it found, with the ceramic's lower half held and the film's outer layers rigid. There is no dipole correction. Each material's crystal and surface energy, and an insulator's band edges, were calculated once beforehand, and aren't among this design's timed runs.", "check_against_measurements": {"summary": "No measurement of wetting was found for these crystals, so the values are unchecked. On insulating oxides and halides, the same method's changes were 0.73 J/m² off, against 0.84 for predicting none.", "properties": {}}, "warnings": ["The film is perfectly ordered, and none of its elements is let gather at a face. Its contact angle is only formal."], "work_of_adhesion_J_per_m2": 1.71, "work_to_part_J_per_m2": 1.71, "work_to_part_before_sides_relax_J_per_m2": 2.67, "work_to_part_by_PET_MAD_J_per_m2": 0.94, "given_back_as_sides_relax_J_per_m2": {"film": 0.51, "ceramic": 0.45}, "contact_angle_degrees": 92, "metal_surface_energy_J_per_m2": 1.78, "ceramic_surface_energy_mean_of_both_faces_J_per_m2": 1.93, "first_layer_above_highest_ceramic_atom_angstrom": 1.87, "first_layer_to_nearest_ceramic_atom": {"N–Si": {"least_angstrom": 1.83, "mean_angstrom": 2.75, "film_atoms": 10, "film_atoms_near_the_least": 3, "near_means_within_angstrom": 0.35}, "N–Rh": {"least_angstrom": 2.11, "mean_angstrom": 3.25, "film_atoms": 10, "film_atoms_near_the_least": 1, "near_means_within_angstrom": 0.35}, "Ti–Si": {"least_angstrom": 2.41, "mean_angstrom": 2.81, "film_atoms": 10, "film_atoms_near_the_least": 3, "near_means_within_angstrom": 0.35}, "Ti–Rh": {"least_angstrom": 2.63, "mean_angstrom": 2.99, "film_atoms": 10, "film_atoms_near_the_least": 4, "near_means_within_angstrom": 0.35}}, "in_the_top_angstrom_of_a_cell_of_the_bare_face": "2 Si and 1 Rh", "area_angstrom2": 92.6, "film_principal_strains": [0.0491, -0.0109], "angle_as_laid_between_film_shortest_in_plane_bond_and_face_shortest_repeat_degrees": 17.4, "k_mesh": [4, 2, 1], "crystals": ["RhSi is indexed in P213, with a = 4.672 Å, as DFT relaxed it. It started from the Materials Project's entry mp-1483, which PET-MAD relaxed first."], "structure_relaxed_by_PET_MAD": {"cell_angstrom": [[-6.608, 0.0, 0.0], [0.0, -14.017, 0.0], [0.0, 0.0, 28.595]], "elements": ["Si", "Si", "Si", "Si", "Si", "Si", "Rh", "Rh", "Rh", "Rh", "Rh", "Rh", "Rh", "Rh", "Rh", "Si", "Si", "Si", "Rh", "Rh", "Rh", "Si", "Si", "Si", "Si", "Si", "Si", "Si", "Si", "Si", "Rh", "Rh", "Rh", "Rh", "Rh", "Rh", "Rh", "Rh", "Rh", "Si", "Si", "Si", "Rh", "Rh", "Rh", "Si", "Si", "Si", "Si", "Si", "Si", "Si", "Si", "Si", "Rh", "Rh", "Rh", "Rh", "Rh", "Rh", "Rh", "Rh", "Rh", "Si", "Si", "Si", "Rh", "Rh", "Rh", "Si", "Si", "Si", "Ti", "Ti", "Ti", "Ti", "Ti", "Ti", "Ti", "Ti", "Ti", "Ti", "N", "N", "N", "N", "N", "N", "N", "N", "N", "N", "Ti", "Ti", "Ti", "Ti", "Ti", "Ti", "Ti", "Ti", "Ti", "Ti", "N", "N", "N", "N", "N", "N", "N", "N", "N", "N", "Ti", "Ti", "Ti", "Ti", "Ti", "Ti", "Ti", "Ti", "Ti", "Ti", "N", "N", "N", "N", "N", "N", "N", "N", "N", "N", "Ti", "Ti", "Ti", "Ti", "Ti", "Ti", "Ti", "Ti", "Ti", "Ti", "N", "N", "N", "N", "N", "N", "N", "N", "N", "N"], "positions_angstrom": [[-1.767, -6.336, 5.5], [-1.767, -1.664, 5.5], [-1.767, -11.009, 5.5], [-4.385, -5.357, 6.058], [-4.385, -0.684, 6.058], [-4.385, -10.029, 6.058], [-2.353, -8.683, 6.05], [-2.353, -4.011, 6.05], [-2.353, -13.355, 6.05], [-4.891, -7.642, 6.742], [-4.891, -2.969, 6.742], [-4.891, -12.314, 6.742], [-0.014, -5.39, 6.918], [-0.014, -0.717, 6.918], [-0.014, -10.062, 6.918], [-0.556, -7.778, 7.457], [-0.556, -3.106, 7.457], [-0.556, -12.451, 7.457], [-2.608, -6.316, 7.741], [-2.608, -1.643, 7.741], [-2.608, -10.988, 7.741], [-3.304, -8.626, 8.247], [-3.304, -3.954, 8.247], [-3.304, -13.298, 8.247], [-4.988, -6.289, 8.676], [-4.988, -1.616, 8.676], [-4.988, -10.961, 8.676], [-1.038, -5.423, 9.295], [-1.038, -0.751, 9.295], [-1.038, -10.096, 9.295], [-5.649, -8.705, 9.315], [-5.649, -4.033, 9.315], [-5.649, -13.378, 9.315], [-1.652, -7.722, 9.936], [-1.652, -3.05, 9.936], [-1.652, -12.395, 9.936], [-3.315, -5.385, 10.305], [-3.334, -0.748, 10.25], [-3.312, -10.048, 10.343], [-3.903, -7.73, 10.949], [-3.951, -3.089, 10.936], [-3.909, -12.468, 10.875], [-5.935, -6.325, 10.942], [-5.968, -1.631, 11.012], [-5.887, -11.097, 10.996], [-6.533, -8.607, 11.551], [-6.63, -3.966, 11.566], [-6.654, -13.289, 11.641], [-1.697, -6.255, 12.044], [-1.678, -1.584, 11.949], [-1.563, -10.937, 11.913], [-4.433, -5.42, 12.874], [-4.549, -0.685, 12.828], [-4.364, -10.209, 12.685], [-2.231, -8.564, 12.543], [-2.46, -4.003, 12.58], [-2.476, -13.393, 12.465], [-4.894, -7.739, 13.243], [-5.121, -2.99, 13.327], [-4.915, -12.406, 13.618], [-0.116, -5.37, 13.561], [-0.19, -0.531, 13.675], [0.023, -9.963, 13.57], [-0.582, -7.695, 14.154], [-0.731, -3.01, 14.059], [-0.312, -12.057, 14.833], [-2.802, -6.094, 14.645], [-2.742, -1.638, 14.173], [-2.47, -11.129, 14.044], [-3.307, -8.955, 14.543], [-3.687, -3.765, 14.92], [-2.974, -13.332, 14.848], [-8.841, -10.894, 16.708], [-6.067, -9.648, 16.755], [-10.088, -8.259, 16.907], [-7.445, -14.217, 16.753], [-11.482, -12.689, 16.762], [-8.592, -18.267, 16.827], [-6.115, -16.815, 16.77], [-10.117, -15.464, 16.779], [-7.416, -21.002, 16.787], [-11.435, -19.69, 16.833], [-8.103, -9.044, 16.861], [-5.443, -7.661, 16.832], [-9.387, -20.311, 16.8], [-6.821, -11.908, 16.666], [-10.793, -10.446, 16.869], [-8.068, -16.158, 16.874], [-5.465, -14.765, 16.775], [-9.469, -13.366, 16.689], [-6.715, -18.948, 16.809], [-10.708, -17.568, 16.727], [-10.765, -10.533, 18.892], [-8.094, -9.091, 18.915], [-5.465, -7.687, 18.919], [-9.439, -13.314, 18.82], [-6.806, -11.92, 18.811], [-10.723, -17.525, 18.86], [-8.081, -16.117, 18.906], [-5.458, -14.704, 18.874], [-9.393, -20.294, 18.929], [-6.762, -18.924, 18.907], [-8.772, -11.202, 18.808], [-6.125, -9.803, 18.836], [-10.081, -8.392, 18.924], [-7.451, -14.013, 18.824], [-11.422, -12.613, 18.827], [-8.742, -18.222, 18.87], [-6.091, -16.827, 18.848], [-10.076, -15.423, 18.845], [-7.431, -21.013, 18.874], [-11.378, -19.611, 18.862], [-8.755, -11.207, 20.982], [-6.112, -9.805, 20.982], [-10.076, -8.404, 20.982], [-7.433, -14.01, 20.982], [-11.398, -12.609, 20.982], [-8.755, -18.216, 20.982], [-6.112, -16.814, 20.982], [-10.076, -15.412, 20.982], [-7.433, -21.019, 20.982], [-11.398, -19.617, 20.982], [-8.094, -9.104, 20.982], [-5.451, -7.703, 20.982], [-9.416, -20.318, 20.982], [-6.773, -11.908, 20.982], [-10.737, -10.506, 20.982], [-8.094, -16.113, 20.982], [-5.451, -14.711, 20.982], [-9.416, -13.31, 20.982], [-6.773, -18.917, 20.982], [-10.737, -17.515, 20.982], [-10.737, -10.506, 23.094], [-8.094, -9.104, 23.094], [-5.451, -7.703, 23.094], [-9.416, -13.31, 23.094], [-6.773, -11.908, 23.094], [-10.737, -17.515, 23.094], [-8.094, -16.113, 23.094], [-5.451, -14.711, 23.094], [-9.416, -20.318, 23.094], [-6.773, -18.916, 23.094], [-8.755, -11.207, 23.094], [-6.112, -9.805, 23.094], [-10.076, -8.404, 23.094], [-7.433, -14.01, 23.094], [-11.398, -12.609, 23.094], [-8.755, -18.216, 23.094], [-6.112, -16.814, 23.094], [-10.076, -15.412, 23.094], [-7.433, -21.019, 23.094], [-11.398, -19.617, 23.094]]}, "structure_relaxed_by_DFT": {"cell_angstrom": [[-6.608, 0.0, 0.0], [0.0, -14.017, 0.0], [0.0, 0.0, 28.595]], "elements": ["Si", "Si", "Si", "Si", "Si", "Si", "Rh", "Rh", "Rh", "Rh", "Rh", "Rh", "Rh", "Rh", "Rh", "Si", "Si", "Si", "Rh", "Rh", "Rh", "Si", "Si", "Si", "Si", "Si", "Si", "Si", "Si", "Si", "Rh", "Rh", "Rh", "Rh", "Rh", "Rh", "Rh", "Rh", "Rh", "Si", "Si", "Si", "Rh", "Rh", "Rh", "Si", "Si", "Si", "Si", "Si", "Si", "Si", "Si", "Si", "Rh", "Rh", "Rh", "Rh", "Rh", "Rh", "Rh", "Rh", "Rh", "Si", "Si", "Si", "Rh", "Rh", "Rh", "Si", "Si", "Si", "Ti", "Ti", "Ti", "Ti", "Ti", "Ti", "Ti", "Ti", "Ti", "Ti", "N", "N", "N", "N", "N", "N", "N", "N", "N", "N", "Ti", "Ti", "Ti", "Ti", "Ti", "Ti", "Ti", "Ti", "Ti", "Ti", "N", "N", "N", "N", "N", "N", "N", "N", "N", "N", "Ti", "Ti", "Ti", "Ti", "Ti", "Ti", "Ti", "Ti", "Ti", "Ti", "N", "N", "N", "N", "N", "N", "N", "N", "N", "N", "Ti", "Ti", "Ti", "Ti", "Ti", "Ti", "Ti", "Ti", "Ti", "Ti", "N", "N", "N", "N", "N", "N", "N", "N", "N", "N"], "positions_angstrom": [[-1.767, -6.336, 5.5], [-1.767, -1.664, 5.5], [-1.767, -11.009, 5.5], [-4.385, -5.357, 6.058], [-4.385, -0.684, 6.058], [-4.385, -10.029, 6.058], [-2.353, -8.683, 6.05], [-2.353, -4.011, 6.05], [-2.353, -13.355, 6.05], [-4.891, -7.642, 6.742], [-4.891, -2.969, 6.742], [-4.891, -12.314, 6.742], [-0.014, -5.39, 6.918], [-0.014, -0.717, 6.918], [-0.014, -10.062, 6.918], [-0.556, -7.778, 7.457], [-0.556, -3.106, 7.457], [-0.556, -12.451, 7.457], [-2.608, -6.316, 7.741], [-2.608, -1.643, 7.741], [-2.608, -10.988, 7.741], [-3.304, -8.626, 8.247], [-3.304, -3.954, 8.247], [-3.304, -13.298, 8.247], [-4.988, -6.289, 8.676], [-4.988, -1.616, 8.676], [-4.988, -10.961, 8.676], [-1.038, -5.423, 9.295], [-1.038, -0.751, 9.295], [-1.038, -10.096, 9.295], [-5.649, -8.705, 9.315], [-5.649, -4.033, 9.315], [-5.649, -13.378, 9.315], [-1.652, -7.722, 9.936], [-1.652, -3.05, 9.936], [-1.652, -12.395, 9.936], [-3.322, -5.391, 10.309], [-3.334, -0.749, 10.257], [-3.312, -10.049, 10.314], [-3.917, -7.748, 10.935], [-3.956, -3.077, 10.925], [-3.912, -12.445, 10.874], [-5.951, -6.323, 10.92], [-5.973, -1.61, 11.018], [-5.914, -11.092, 10.985], [-6.548, -8.615, 11.547], [-6.632, -3.956, 11.568], [-6.661, -13.307, 11.654], [-1.702, -6.269, 12.022], [-1.66, -1.595, 11.955], [-1.577, -10.95, 11.928], [-4.444, -5.425, 12.83], [-4.586, -0.663, 12.859], [-4.367, -10.215, 12.647], [-2.242, -8.588, 12.503], [-2.494, -4.021, 12.573], [-2.464, -13.382, 12.446], [-4.899, -7.722, 13.201], [-5.173, -2.959, 13.342], [-4.913, -12.417, 13.608], [-0.126, -5.36, 13.521], [-0.233, -0.475, 13.759], [0.038, -9.95, 13.577], [-0.596, -7.683, 14.1], [-0.78, -3.06, 14.17], [-0.315, -12.072, 14.776], [-2.828, -6.103, 14.666], [-2.777, -1.655, 14.102], [-2.506, -11.121, 14.053], [-3.352, -8.932, 14.494], [-3.669, -3.782, 14.846], [-2.937, -13.365, 14.793], [-8.761, -10.93, 16.651], [-6.031, -9.626, 16.656], [-10.045, -8.257, 16.81], [-7.388, -14.214, 16.69], [-11.42, -12.618, 16.684], [-8.535, -18.204, 16.721], [-6.077, -16.787, 16.606], [-10.078, -15.448, 16.712], [-7.393, -21.023, 16.712], [-11.423, -19.708, 16.749], [-8.067, -9.041, 16.791], [-5.403, -7.661, 16.758], [-9.345, -20.297, 16.765], [-6.804, -11.919, 16.602], [-10.764, -10.502, 16.799], [-8.042, -16.105, 16.83], [-5.416, -14.738, 16.716], [-9.411, -13.338, 16.618], [-6.674, -18.956, 16.744], [-10.665, -17.576, 16.64], [-10.731, -10.533, 18.797], [-8.066, -9.096, 18.836], [-5.429, -7.692, 18.842], [-9.401, -13.295, 18.732], [-6.763, -11.903, 18.734], [-10.693, -17.523, 18.753], [-8.054, -16.133, 18.825], [-5.42, -14.707, 18.813], [-9.349, -20.27, 18.831], [-6.718, -18.897, 18.824], [-8.739, -11.192, 18.745], [-6.092, -9.791, 18.744], [-10.048, -8.389, 18.843], [-7.411, -14.018, 18.747], [-11.384, -12.61, 18.75], [-8.706, -18.204, 18.781], [-6.059, -16.818, 18.756], [-10.047, -15.413, 18.768], [-7.398, -21.018, 18.796], [-11.347, -19.616, 18.773], [-8.725, -11.204, 20.896], [-6.082, -9.803, 20.896], [-10.047, -8.401, 20.896], [-7.404, -14.008, 20.896], [-11.368, -12.606, 20.896], [-8.725, -18.213, 20.896], [-6.082, -16.811, 20.896], [-10.047, -15.41, 20.896], [-7.404, -21.016, 20.896], [-11.368, -19.615, 20.896], [-8.064, -9.102, 20.896], [-5.421, -7.7, 20.896], [-9.386, -20.316, 20.896], [-6.743, -11.905, 20.896], [-10.708, -10.504, 20.896], [-8.064, -16.11, 20.896], [-5.421, -14.709, 20.896], [-9.386, -13.307, 20.896], [-6.743, -18.914, 20.896], [-10.708, -17.512, 20.896], [-10.708, -10.504, 23.009], [-8.064, -9.102, 23.009], [-5.421, -7.7, 23.009], [-9.386, -13.307, 23.009], [-6.743, -11.905, 23.009], [-10.708, -17.512, 23.009], [-8.064, -16.11, 23.009], [-5.421, -14.709, 23.009], [-9.386, -20.316, 23.009], [-6.743, -18.914, 23.009], [-8.725, -11.204, 23.009], [-6.082, -9.803, 23.009], [-10.047, -8.401, 23.009], [-7.404, -14.008, 23.009], [-11.368, -12.606, 23.009], [-8.725, -18.213, 23.009], [-6.082, -16.811, 23.009], [-10.047, -15.41, 23.009], [-7.404, -21.016, 23.009], [-11.368, -19.615, 23.009]]}, "run_times": ["search of a film's placings with PET-MAD (152 atoms): 164 s on 16 vCPUs (AMD EPYC).", "r²SCAN+rVV10 relaxation of a slab, 5 runs (72 to 152 atoms): 74 to 469 s each on 16 vCPUs (AMD EPYC, Intel Xeon)."]}